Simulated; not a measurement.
{"material": "amorphous B₆₆K₁₈Si₁₆ oxide", "nominal_atomic_percent": {"B": 27.5, "K": 7.5, "O": 58.33, "Si": 6.67}, "how_its_cells_were_made": "The learned potential PET-MAD-S 1.6 cooled 6 melts of about 100 atoms (starting temperature 3000 to 3400 K) at 83 to 93 K/ps, with its pressure corrected to DFT's, to 45% of their starting temperature, and then to 300 K in a few ps. VASP, in r²SCAN+rVV10 without spin, then relaxed each glass's atoms and volume at 0 K. Springs kept the hot anions from pairing. So fast a quench leaves more disorder than a real glass has, and the composition may really crystallise or unmix.", "caution": "Some of these results are doubtful; see the notes after them.", "cell": "Number 3 of 6. One cell's values scatter about the glass's.", "atoms_in_the_cell": {"B": 28, "K": 8, "O": 58, "Si": 6}, "structure": {"method": "A learned potential's quench, last relaxed in r²SCAN+rVV10 by our DFT code.", "cubic_cell_side_angstrom": 10.925, "positions_angstrom": {"B": [[10.92, 6.18, 9.18], [0.62, 2.5, 3.11], [0.58, 0.56, 7.61], [3.86, 9.25, 5.03], [7.98, 3.62, 6.84], [9.52, 4.01, 5.14], [7.35, 8.14, 10.67], [5.67, 6.56, 6.6], [2.27, 0.78, 9.53], [8.26, 1.14, 10.67], [10.51, 6.11, 0.6], [3.45, 0.19, 0.55], [5.82, 5.52, 4.45], [1.54, 7.23, 10.75], [5.91, 7.71, 8.73], [9.22, 10.41, 7.75], [8.23, 10.12, 5.71], [8.27, 10.82, 3.27], [3.17, 9.81, 8.13], [9.63, 1.45, 1.99], [7.14, 10.34, 1.05], [5.55, 6.5, 10.7], [10.13, 4.64, 7.34], [3.41, 3.24, 5.56], [9.42, 8.25, 9.26], [3.98, 2.27, 10.33], [5.57, 4.09, 6.44], [1.74, 9.33, 3.92]], "K": [[1.2, 7.22, 6.51], [5.66, 1.42, 4.04], [7.21, 4.21, 9.94], [10.81, 9.79, 0.62], [10.85, 2.84, 10.21], [3.32, 4.78, 8.78], [6.08, 0.99, 8.47], [6.59, 8.43, 3.41]], "O": [[3.9, 10.08, 1.34], [10.47, 4.47, 6.01], [9.03, 1.12, 3.13], [0.52, 7.12, 0.76], [2.26, 0.05, 10.79], [1.59, 3.43, 2.87], [7.08, 9.01, 0.86], [2.62, 8.0, 0.18], [9.19, 9.64, 3.02], [2.81, 8.56, 4.73], [3.06, 2.03, 5.01], [9.97, 5.57, 1.72], [8.38, 1.94, 9.64], [5.83, 6.68, 5.22], [10.2, 0.32, 7.29], [4.89, 9.91, 5.19], [4.88, 3.13, 9.98], [5.35, 5.36, 7.13], [5.78, 5.72, 3.08], [9.55, 4.43, 3.85], [9.42, 9.56, 8.78], [4.24, 7.71, 2.25], [0.97, 0.64, 8.91], [4.38, 3.25, 6.51], [6.78, 6.83, 0.19], [0.47, 8.96, 4.5], [0.16, 5.17, 8.13], [8.45, 3.29, 5.59], [7.2, 0.27, 10.89], [1.83, 8.94, 2.54], [3.23, 5.32, 2.66], [8.03, 10.48, 7.03], [2.79, 4.4, 5.1], [7.73, 10.79, 4.65], [4.72, 5.74, 0.58], [7.14, 10.81, 2.35], [1.39, 6.62, 9.55], [3.36, 0.04, 8.66], [9.59, 7.13, 3.82], [8.85, 4.27, 7.73], [9.01, 8.98, 5.53], [1.45, 0.77, 6.58], [6.72, 8.54, 9.38], [5.89, 7.68, 7.35], [8.79, 7.98, 10.43], [2.05, 10.74, 4.1], [10.27, 5.55, 10.32], [4.23, 1.29, 0.43], [6.68, 3.42, 7.14], [0.51, 1.92, 4.34], [9.32, 1.05, 0.72], [5.1, 6.81, 9.44], [3.0, 8.71, 7.61], [5.85, 4.3, 4.99], [10.79, 2.21, 2.02], [10.23, 7.35, 8.63], [2.71, 2.13, 9.68], [0.91, 5.79, 3.77]], "Si": [[9.85, 8.72, 4.16], [4.52, 6.11, 2.14], [2.13, 4.73, 3.64], [3.1, 8.69, 1.59], [1.73, 1.08, 5.02], [10.27, 5.77, 3.29]]}}, "density": {"method": "The volume that VASP's r²SCAN+rVV10 gave after the learned potential's quench.", "known_error": "It was 4% from the measured density (root mean square) in 45 oxide glasses and dense films.", "g_per_cm3": 2.18}, "thermal_conductivity": {"method": "Calculated by the harmonic theory of Allen and Feldman, in r²SCAN+rVV10 without spin, by our plane-wave PAW DFT code. That relaxed the cell's atoms again at its volume, to 0.003 eV/Å, and found its force constants by perturbation theory, at 500 eV and Γ. They were interpolated to 4×4×4 wavevectors, with the long-ranged forces of the Born charges. A mode's diffusivity sums its couplings to the others by the heat flux, and we gave that sum's delta function a Gaussian's standard deviation of 1.8 meV, which is four spacings of the lower half of the modes. The modes have Bose–Einstein statistics, and the structure is frozen at every temperature. Anharmonicity, the long free paths of sound waves, any electrons' heat and a film's interfaces are left out.", "known_error": "It usually reads low, and it failed its check on films. For about 55 bulk oxide glasses at room temperature, it gave a median 0.8 of the measured value, and 0.65 to 1.1 for eight in ten. About a quarter of those were measured as diffusivities, which we multiplied by our own heat capacities. For 19 oxide and nitride films the median was 0.8 too, but that range was 0.5 to 1.6, and it predicted the changes between one laboratory's films no better than assuming none. In–Zn and In–Ga–Zn oxides read 0.45 to 0.75, and no oxide of Hf or Zr could be checked. Other temperatures are nearly unchecked, and the cold values can be much lower still, as Si₃N₄'s was at 100 K.", "at_300_k_w_per_m_k": 0.575, "along_x_y_and_z_at_300_k_w_per_m_k": [0.505, 0.494, 0.725], "by_temperature_w_per_m_k": {"100 K": 0.329, "150 K": 0.415, "200 K": 0.479, "250 K": 0.531, "300 K": 0.575, "400 K": 0.645, "500 K": 0.697, "600 K": 0.735}}, "dielectric_response": {"method": "Perturbation theory in r²SCAN+rVV10 by our DFT code, on a shifted 2×2×2 mesh, with the ions' part from the harmonic modes at Γ. One soft mode can dominate that part in a cell.", "known_error": "These weren't themselves checked against measurements. In 356 oxide cells both constants were a median 2% above those of a method in VASP, whose static constant erred by about 25% against measured oxides. That one was 1.6 to 1.8 times too high for five of nine films with much La or Zr, and only 0.4 to 0.6 of the four highest measured constants, those of Nb₂O₅, SrTa₂O₆, LaLuO₃ and a bismuth borate.", "electronic_dielectric_constant": 2.24, "static_dielectric_constant": 4.95, "mean_born_charges_e": {"B": 2.12, "K": 1.2, "O": -1.52, "Si": 3.22}}, "notes_on_the_results": {"caution": ["In this cell, as last relaxed in r²SCAN+rVV10 by our DFT code, boron has only two neighbours within 2 Å at 2 of 28 sites. The learned potential's fast quench often leaves such atoms, which a real glass needn't have. In r²SCAN+rVV10, cells with them typically have a harmonic mode at 1,800 to 2,100 cm⁻¹, which cells without them lack."]}, "run_times": ["r²SCAN+rVV10 relaxation, perturbation theory with a field and Allen–Feldman sums in our DFT code (100 atoms): 436 s on 16 vCPUs (AMD EPYC)."]}